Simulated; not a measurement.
{"formula": "K2SrPbF8", "space_group": "P2/m", "property": "orbital make-up of the electronic states", "method": {"name": "r²SCAN, with Löwdin's projections of the states", "program": "our DFT code", "known_error": "In our tests on 61 crystals, our DFT code and VASP agreed within 0.05 eV on a centre and 1 point on a share nine times in ten, but another choice of orbitals often changes a share by 10 to 60% of itself, and typically moves a centre by 0.1 eV, or by 0.3 for an early metal's d and 0.7 for a metal's p."}, "notes": ["Our DFT code projects the states on free atoms' orbitals, made orthogonal by Löwdin's method, and our own script averages over energy, so counts and shares are approximate.", "A shell's centre is the mean energy of the middle 80% of its filled states, over all its element's atoms, and its marks are the means around their 10% and 90% points. Its count includes its share of the bonds, so a formally empty shell has one too.", "What a shell has below the lowest energy that is counted, as in the 2s bands of N, O and F, is left out, so its count can be short.", "Energies are from the valence-band top, and states are counted down to −12 eV, or −17 for K 3p and Pb 6s. A shell may have gaps between its marks, so its centre is a mean and needn't be a level. Weight in a distant band can pull a mark far out, and the centre too.", "The shares of the highest filled and the lowest empty state are means over any states that are degenerate with them. Those within 0.3 eV can differ, since a flatter band nearby can outweigh that state.", "The rest of the states lies in shells that aren't named, such as most elements' outer s, or in no orbital, as between the atoms. Most metals' empty p shells aren't projected on, so their neighbours' counts and shares take in part of that weight.", "The empty d shell of Sr is projected on for the shares, and not for the counts.", "The d shell of Sr is wide enough to take in part of the neighbours' states, so its weight in the filled states can be too high.", "These states are calculated without spin–orbit coupling, which would split Pb 6p.", "The remaining notes are on the crystal's structure and ground state.", "The gap of a halide in r²SCAN is typically 25 to 35% too narrow, by our tests."], "values": {"filled_shells": {"K 3p": {"electrons_per_atom": 6.0, "centre_eV": -9.57, "lower_mark_eV": -9.7, "upper_mark_eV": -9.5}, "Pb 6s": {"electrons_per_atom": 0.8, "centre_eV": -6.83, "lower_mark_eV": -7.2, "upper_mark_eV": -6.4}, "Pb 6p": {"electrons_per_atom": 0.7, "centre_eV": -3.75, "lower_mark_eV": -4.1, "upper_mark_eV": -3.0}, "F 2p": {"electrons_per_atom": 5.7, "centre_eV": -1.75, "lower_mark_eV": -3.6, "upper_mark_eV": -0.4}}, "shares_within_0.3_eV_of_the_valence_band_top_percent": {"F 2p": 98, "Sr 4d": 1, "the rest": 2}, "shares_within_0.3_eV_of_the_conduction_band_bottom_percent": {"F 2p": 45, "Pb 6s": 43, "Sr 4d": 1, "the rest": 12}, "shares_of_the_highest_filled_state_percent": {"F 2p": 99, "the rest": 1}, "shares_of_the_lowest_empty_state_percent": {"F 2p": 41, "Pb 6s": 39, "Sr 4d": 1, "the rest": 20}}, "structure": {"cell": {"a": 3.994, "b": 7.975, "c": 6.158, "beta": 93.46}, "sites": [["K", "2i", 0, 0.2487, 0], ["Sr", "1g", 0.5, 0, 0.5], ["Pb", "1h", 0.5, 0.5, 0.5], ["F", "2m", 0.0125, 0, 0.7317], ["F", "2n", 0.0371, 0.5, 0.3033], ["F", "4o", 0.4656, 0.2898, 0.7077]], "relaxed_in": "r²SCAN", "starting_structure": "a calculated one from the Alexandria database"}, "ground_state": {"method": "r²SCAN", "program": "our DFT code", "energy_above_hull_meV_per_atom": 54, "magnetic_order": "none"}, "notes_on_the_results": {"notes": ["The highest energy at which K 3p holds most of the states is −9.45 eV, and the next band begins 2.20 eV above that."]}, "run_times": {"this_property": ["Our DFT code, r²SCAN single point with density of states, 2 runs (12 atoms, 112 k-points, 882-point k-mesh for the density of states): 30 to 73 s each on 16 vCPUs (Intel Xeon).", "Of these, the runs added for the analysis of the shells (methods run: r²SCAN) used 19 vCPU-minutes.", "Of these, the runs added for the analysis of the band edges (methods run: r²SCAN) used 8.0 vCPU-minutes.", "A calculation may also rest on runs that weren't added for it."]}}